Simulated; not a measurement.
{"formula": "Y3Ni7B2", "space_group": "P6_3/mmc", "property": "vacancy", "of": {"defect": "Ni vacancy", "site": ["Ni", "2a", 0, 0, 0], "charge": 0}, "method": {"name": "r²SCAN supercell, relaxed in a fixed cell", "program": "dft", "known_error": "In 25 pure metals the vacancy's energy was 0.3 eV from the measured one on average and up to 1.1 eV off; no alloy or metallic compound was checked, and of magnetic compounds only two oxides, whose O vacancies were 0.3 and 0.9 eV too high."}, "notes": ["It is in a supercell of 96 atoms that repeats every 10.1 Å.", "In the compound the chemical potential of Ni is at most its element's, and wherever it is lower, the vacancy costs less by as much.", "An element's sites are numbered in the order in which the structure lists them."], "values": {"formation_energy_with_its_atom_put_in_its_element_eV": 2.04, "the_same_with_no_atom_moved_eV": 2.09, "element_as": "ferromagnetic fcc Ni (space group Fm-3m)", "change_of_net_moment_muB": 0.0}, "structure": {"cell": {"a": 5.06, "c": 14.189}, "sites": [["Y", "2c", "1/3", "2/3", 0.25], ["Y", "4f", "1/3", "2/3", 0.0318], ["Ni", "2a", 0, 0, 0], ["Ni", "12k", 0.1652, 0.3304, 0.6498], ["B", "2b", 0, 0, 0.25], ["B", "2d", "1/3", "2/3", 0.75]], "relaxed_in": "r²SCAN", "starting_structure": "a calculated one from the Materials Project"}, "ground_state": {"method": "r²SCAN", "program": "dft", "energy_above_hull_meV_per_atom": 0, "magnetic_order": "none"}, "notes_on_the_results": {"notes": ["Of the sites that DFT relaxed, the cheapest is Ni1.", "Relaxing moves the nearest atoms: 6 Ni by 0.05 Å outwards; 6 Y by 0.01 Å inwards.", "A learned potential (PET-OMat) gave DFT its first guesses, and found no other low minimum by pushing the atoms around this vacancy. Also relaxed: Ni2 from its first guess, 0.41 eV higher (its largest move is Y's 0.07 Å); Ni2 from a pushed guess, 0.56 eV higher (its largest move is B's 2.02 Å and its shortest new contact is B–B at 1.95 Å). That comparison is only on the relaxation's coarser k-points."]}, "run_times": {"this_property": ["The learned potential PET-OMat, relaxations of a supercell with a vacancy (95 atoms, 2 defect positions): 69 s on 16 vCPUs (AMD EPYC).", "r²SCAN relaxation in a fixed cell, 4 runs (18 k-points): from 47 s (95 atoms, 4 steps) to 3.0 min (95 atoms, 5 steps) on 16 vCPUs (Intel Xeon), summing to 7.7 min.", "r²SCAN single point, 10 runs: from 25 s (24 atoms, 576 k-points) to 4.9 min (95 atoms, 18 k-points, spin-polarised) on 16 vCPUs (Intel Xeon), summing to 27 min.", "r²SCAN single point (24 atoms, 72 k-points): 17 s on 4 vCPUs (Intel Xeon).", "Together these used 9.6 vCPU-hours.", "Its runs, timed or not, include those on the perfect crystal, but not any shared ones behind its element's energy."]}}